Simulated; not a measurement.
{"formula": "Sc2AuS", "space_group": "Cmcm", "property": "plasma frequency and Fermi velocity", "method": {"name": "r²SCAN", "program": "The DFT code and BoltzTraP2 26.3.1", "known_error": "In our tests on 28 metals, its plasma frequencies missed the measured ones by 13% in the median and were mostly too high, most of all in the magnets Fe and FeSn, at 1.7 and 2.6 times the measured."}, "notes": ["BoltzTraP2 interpolated the bands from 1584 irreducible k-points. The sums over the Fermi surface are at 300 K, without spin–orbit coupling. The plasma frequency is Drude's, unscreened. All electrons are taken to have one mean free path λ, which isn't calculated. Correlations that make electrons heavier are left out."], "structure": {"cell": {"a": 3.681, "b": 21.236, "c": 3.926}, "sites": [["Sc", "4c", 0, 0.072, 0.25], ["Sc", "4c", 0, 0.3143, 0.25], ["Au", "4c", 0, 0.4518, 0.25], ["S", "4c", 0, 0.1928, 0.25]], "relaxed_in": "r²SCAN", "starting_structure": "a calculated one from the Alexandria database"}, "values": {"plasma_frequency_eV": 3.6, "rms_fermi_velocity_1e5_m_per_s": 4.32, "resistivity_times_mean_free_path_1e-16_ohm_m2": 17.5, "lowest_plasma_frequency_eV": 1.85, "highest_plasma_frequency_eV": 4.52, "resistivity_times_mean_free_path_along_best_axis_1e-16_ohm_m2": 11.3, "resistivity_times_mean_free_path_along_worst_axis_1e-16_ohm_m2": 64.5}, "ground_state": {"method": "r²SCAN", "program": "dft", "energy_above_hull_meV_per_atom": 24, "magnetic_order": "none"}, "notes_on_the_results": {"notes": ["The plasma frequency is 4.52 eV along a, 3.89 along c and 1.85 along b, with a root mean square of 3.60. On their own k-mesh, these sums have 0.51 states per eV and atom at the Fermi level.", "The resistivity times λ is 11.3 × 10⁻¹⁶ Ω m² along a, 14.8 along c and 64.5 along b, with a harmonic mean of 17.5."]}, "run_times": {"this_property": ["r²SCAN single point with band energies (8 atoms, 384 k-points, bands at 108 k-points): 20 s on 4 vCPUs (AMD EPYC).", "r²SCAN single point with band energies, 6 runs (8 atoms, 384 k-points): from 10 s (bands at 258 k-points) to 19 s (bands at 1,584 k-points) on 16 vCPUs (AMD EPYC), summing to 77 s.", "BoltzTraP2, band interpolation and Boltzmann transport, 4 runs (8 atoms, 5 bands): from 3 s (108 irreducible k-points) to 12 s (1,584 irreducible k-points) on 4 vCPUs (Intel Xeon), summing to 24 s.", "Together these used 23 vCPU-minutes."]}}